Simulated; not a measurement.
{"formula": "Cs2LiVCl6", "space_group": "P-3m1", "property": "magnetic ordering temperature, exchange couplings and magnons", "method": {"name": "r²SCAN+U+rVV10 (U = 1 eV on V) fit to collinear orders' energies, with a classical Monte Carlo", "program": "The DFT code and UppASD 6.0.2", "known_error": "On oxides and fluorides with a U it was mostly too low, and came within a quarter of the measured ordering temperature for 7 of 9 in our first test but only 1 of 11 in a second, where it gave 0.1 to 2 times the measured one, and it was far too high for a ferromagnetic iodide."}, "notes": ["These values belong to the calculated collinear order, which may well not be the real one, and another order would have others.", "The couplings are from the energies of collinear orders, with the relaxed crystal held. 20 runs were made, in cells of up to 40 atoms. The k-meshes have 30 to 75 points.", "The model leaves out anisotropy, which can hold a collinear order against a small gain.", "The Curie–Weiss temperature is much rougher than an ordering temperature, and can have the wrong sign where couplings compete.", "A coupling's neighbours are the number of such pairs that an atom of its first site has, on average.", "With the same couplings, quantum spins S would have mean-field and Curie–Weiss temperatures (S + 1)/S times as large as these classical ones.", "With a U the couplings and magnons may still be too strong. Classical spins order too low, which can hide that in the temperature.", "The remaining notes are on the crystal's structure and ground state.", "In our tests on five chlorides and bromides, the gap in r²SCAN with a U was up to 1.5 eV too narrow.", "r²SCAN+U+rVV10 can choose the wrong magnetic order, or give one to a crystal that really has none."], "caution": "Some of these results are doubtful; see the notes after them.", "values": {"neel_temperature_K": null, "mean_field_temperature_K": null, "curie_weiss_temperature_K": -3.5, "model_keeps_the_order": false, "magnon_bandwidth_meV": null, "mean_spins_with_what_they_induce_μB": {"V": 2.0}, "chief_couplings": [{"pair": "V–V", "distance_Å": 6.0, "neighbours": 2, "spins": "opposed", "J_meV": -0.45}, {"pair": "V–V", "distance_Å": 7.12, "neighbours": 2, "spins": "opposed", "J_meV": -0.04}, {"pair": "V–V", "distance_Å": 7.14, "neighbours": 4, "spins": "half opposed", "J_meV": 0.02}, {"pair": "V–V", "distance_Å": 9.31, "neighbours": 2, "spins": "parallel", "J_meV": 0.0}]}, "structure": {"cell": {"a": 7.132, "c": 5.997}, "sites": [["Cs", "2d", "1/3", "2/3", 0.2432], ["Li", "1a", 0, 0, 0], ["V", "1b", 0, 0, 0.5], ["Cl", "6i", 0.157, 0.843, 0.7346]], "relaxed_in": "r²SCAN+U+rVV10 (U = 1 eV on V)", "starting_structure": "a calculated one, made by putting other elements into a structure from the Materials Project or the Crystallography Open Database and relaxing it with the learned potential PET-OMat"}, "ground_state": {"method": "r²SCAN+U+rVV10", "program": "dft", "energy_above_hull_meV_per_atom": 0, "magnetic_order": "antiferromagnetic"}, "notes_on_the_results": {"notes": ["They are fitted to E = −Σ J e·e over pairs of unit vectors, so a positive J favours parallel spins. There are 7 couplings, out to 9.3 Å, which take in those of longer bonds. Of the couplings, 2 are too small to tell from none, and taken as none. The fit has no separate term for 2 bonds within that reach, the shortest at 9.32 Å, so their couplings are either missing or taken in by others. The fit misses the energies by 0.00 meV per spin, where those energies span 1.0 meV per spin. Its orbitals' filling has less symmetry than its atoms, so pairs that only the atoms' symmetry relates have couplings of their own, and the spins' order is given its best orientation to the orbitals. The model keeps that filling at every temperature.", "All of one atom's couplings add up to: V +0.99 meV. In such a sum each counts as positive where it favours this order. In the model, parallel spins lie 0.95 meV per spin above this order, with the structure held.", "Cooled in UppASD, the model ends in a spiral or canted state, 0.01 meV per spin below this order. That gain is 1.1% of the cooled state's energy. In that state the V–V pairs at 7.14 Å that are opposed in this order have a mean cosine of +0.26, and the V–V pairs at 7.14 Å that are parallel in this order have a mean cosine of +0.22.", "In a classical Monte Carlo (UppASD) the cooled state orders at 1.2 K, against 3.8 K in mean field. Since that state isn't the collinear order that was calculated, neither of its temperatures is given as a value."]}, "run_times": {"this_property": ["r²SCAN+U+rVV10 single point, 20 runs (spin-polarised): from 36 s (20 atoms, 75 k-points) to 6.2 min (40 atoms, 30 k-points) on 16 vCPUs (Intel Xeon), summing to 37 min.", "UppASD, classical Heisenberg Monte Carlo temperature scan with the model's ground state (2 spins and 10 couplings per cell, supercells of some thousands of spins): 39 s on 16 vCPUs (AMD EPYC).", "Together these used 10 vCPU-hours."]}}